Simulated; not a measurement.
{"series": "A free film of ZrO2 with faces that come from the fluorite cube's {100}, 6 layers of cations thick, at -1.5% biaxial strain, bare", "what_changes": "the phase and its face", "about": "These values are gathered from the members' own records, and the series may have further members that aren't given here. A pair of members is compared in the methods that have both. The methods disagree on it if two put it in opposite orders, each by more than any stated margin, and it's otherwise too close to tell if one is within that margin. Signs are counted likewise. A percentage is null where the mean size is within the margin. Agreement between methods doesn't show that they're right.", "quantities": [{"quantity": "the mean surface energy of its two faces, in J/m²", "methods_and_checks": ["Single points, in VASP unless another code is named, on r²SCAN+rVV10 structures that the learned potential PET-MAD searched, at 0 K with static nuclei. One-shot HSE06 is HSE06's energy and levels on r²SCAN+rVV10's orbitals, without self-consistency. r²SCAN+rVV10's bare surface energies, as means over Wulff shapes, against 17 measured on oxides, nearly all by calorimetry on powders: 28% off on average (our mark is 25%), and 7 are too large in size; the changes between them are 79% off (mark 50%), and 37 of 49 go the right way. This missed our marks. The measurements disagree too: monoclinic ZrO2 has 3.45 J/m² by its heat of solution (Radha et al., 2009), and 1.93 by that of adsorbing water (Drazin and Castro, 2015). r²SCAN+rVV10's shifts of the outer atoms, against 18 from diffraction on TiO2, Al2O3, MgO and ZnO: 64% off on average (our mark is 40%), and 12 are too large in size; 16 of 18 have the right sign. This missed our marks. A search with twice the effort, from another seed, found a lower form, by over 0.02 J/m², in 0 of 40 bare films that keep their phase. The largest gain was 0.00 J/m², or 0% of their mean surface energy. The records give the forms so found, but a film with no such start may have missed as much."], "members": [{"member": "antipolar orthorhombic (Pbca), (001)", "note": "A film that we count as having left this phase is 0.16 J/m² lower in r²SCAN+rVV10. Any faces with which it leaves its phase are passed over, so its faces needn't be those that it has at other thicknesses. It was cut through a plane of cations, which left at least one face grooved or stepped, with its outer plane only partly filled. Its layers here are equal groups of cations in order of their heights as cut, and one may span two planes.", "r²SCAN+rVV10": 2.02, "r²SCAN": 1.748, "PBEsol": 1.606, "LDA": 1.868, "one-shot HSE06": 1.616}, {"member": "antipolar orthorhombic (Pbca), (010)", "r²SCAN+rVV10": 2.058, "r²SCAN": 1.798, "PBEsol": 1.688, "LDA": 1.955, "one-shot HSE06": 1.669}, {"member": "antipolar orthorhombic (Pbca), (100)", "note": "A film that we count as having left this phase is 0.41 J/m² lower in r²SCAN+rVV10. Any faces with which it leaves its phase are passed over, so its faces needn't be those that it has at other thicknesses. It may be partway to the polar orthorhombic (Pca2₁) phase, whose crystal, turned and evenly strained, fits its middle better than its own does: the atoms are a root-mean-square 0.23 Å off, against 0.27. It lies on another cut of the crystal than the one that breaks the fewest bonds, on which it ended higher or left its phase. Like films may lie on either cut, and a difference between them can be mainly due to that. Though it passes our marks, it may lie between the polar and antipolar phases, so its energy and stress aren't counted as its faces' own."}, {"member": "monoclinic (P2₁/c), (001)", "r²SCAN+rVV10": 1.755, "r²SCAN": 1.51, "PBEsol": 1.491, "LDA": 1.796, "one-shot HSE06": 1.416, "HSE06": 1.417}, {"member": "monoclinic (P2₁/c), (010)", "r²SCAN+rVV10": 1.598, "r²SCAN": 1.371, "PBEsol": 1.305, "LDA": 1.547, "one-shot HSE06": 1.249, "HSE06": 1.249}, {"member": "monoclinic (P2₁/c), (100)", "r²SCAN+rVV10": 2.007, "r²SCAN": 1.78, "PBEsol": 1.647, "LDA": 1.874, "one-shot HSE06": 1.673, "HSE06": 1.67}, {"member": "non-polar orthorhombic (Pbcn), (100)", "note": "It has left its phase, as it was cut. ZrO2's free Pbcn crystal isn't quite a minimum in r²SCAN+rVV10. "}, {"member": "polar orthorhombic (Pca2₁), (001)", "note": "It has left its phase, as it was cut."}, {"member": "polar orthorhombic (Pca2₁), (010)", "note": "A film that we count as having left this phase is 0.42 J/m² lower in r²SCAN+rVV10. Any faces with which it leaves its phase are passed over, so its faces needn't be those that it has at other thicknesses. It lies on another cut of the crystal than the one that breaks the fewest bonds, on which it ended higher or left its phase. Like films may lie on either cut, and a difference between them can be mainly due to that. Though it passes our marks, it may lie between the polar and antipolar phases, so its energy and stress aren't counted as its faces' own."}, {"member": "polar orthorhombic (Pca2₁), (100)", "r²SCAN+rVV10": 1.802, "r²SCAN": 1.53, "PBEsol": 1.481, "LDA": 1.769, "one-shot HSE06": 1.386, "HSE06": 1.387}, {"member": "tetragonal (P4₂/nmc), (001)", "r²SCAN+rVV10": 1.628, "r²SCAN": 1.355, "PBEsol": 1.333, "LDA": 1.663, "one-shot HSE06": 1.246, "HSE06": 1.249}, {"member": "tetragonal (P4₂/nmc), (110)", "note": "A film that we count as having left this phase is 0.46 J/m² lower in r²SCAN+rVV10. Any faces with which it leaves its phase are passed over, so its faces needn't be those that it has at other thicknesses.", "r²SCAN+rVV10": 2.041, "r²SCAN": 1.768, "PBEsol": 1.733, "LDA": 2.078, "one-shot HSE06": 1.681, "HSE06": 1.681}], "agreement": {"margin": 0.02, "all methods": {"on_each_member's_sign": {"agree": 8, "disagree": 0}, "on_each_pair's_order": {"agree": 21, "disagree": 2, "too_close_to_tell": 5}}, "r²SCAN against r²SCAN+rVV10": {"on_each_member's_sign": {"agree": 8, "disagree": 0}, "on_each_pair's_order": {"agree": 21, "disagree": 0, "too_close_to_tell": 7}, "mean_difference": -0.256, "mean_absolute_difference_as_percent_of_the_mean_size": 13.7, "mean_absolute_difference_in_changes_between_members_as_percent_of_their_mean_size": 10.3}, "PBEsol against r²SCAN+rVV10": {"on_each_member's_sign": {"agree": 8, "disagree": 0}, "on_each_pair's_order": {"agree": 25, "disagree": 0, "too_close_to_tell": 3}, "mean_difference": -0.328, "mean_absolute_difference_as_percent_of_the_mean_size": 17.6, "mean_absolute_difference_in_changes_between_members_as_percent_of_their_mean_size": 26.1}, "LDA against r²SCAN+rVV10": {"on_each_member's_sign": {"agree": 8, "disagree": 0}, "on_each_pair's_order": {"agree": 25, "disagree": 1, "too_close_to_tell": 2}, "mean_difference": -0.0449, "mean_absolute_difference_as_percent_of_the_mean_size": 3.9, "mean_absolute_difference_in_changes_between_members_as_percent_of_their_mean_size": 41.9}, "one-shot HSE06 against r²SCAN+rVV10": {"on_each_member's_sign": {"agree": 8, "disagree": 0}, "on_each_pair's_order": {"agree": 22, "disagree": 1, "too_close_to_tell": 5}, "mean_difference": -0.372, "mean_absolute_difference_as_percent_of_the_mean_size": 19.9, "mean_absolute_difference_in_changes_between_members_as_percent_of_their_mean_size": 16.6}, "HSE06 against r²SCAN+rVV10": {"on_each_member's_sign": {"agree": 6, "disagree": 0}, "on_each_pair's_order": {"agree": 12, "disagree": 1, "too_close_to_tell": 2}, "mean_difference": -0.363, "mean_absolute_difference_as_percent_of_the_mean_size": 20.1, "mean_absolute_difference_in_changes_between_members_as_percent_of_their_mean_size": 15.4}}}, {"quantity": "the film's energy over the compound's usual crystal, in meV per cation", "methods_and_checks": ["Single points, in VASP unless another code is named, on r²SCAN+rVV10 structures that the learned potential PET-MAD searched, at 0 K with static nuclei. One-shot HSE06 is HSE06's energy and levels on r²SCAN+rVV10's orbitals, without self-consistency. r²SCAN+rVV10's bare surface energies, as means over Wulff shapes, against 17 measured on oxides, nearly all by calorimetry on powders: 28% off on average (our mark is 25%), and 7 are too large in size; the changes between them are 79% off (mark 50%), and 37 of 49 go the right way. This missed our marks. The measurements disagree too: monoclinic ZrO2 has 3.45 J/m² by its heat of solution (Radha et al., 2009), and 1.93 by that of adsorbing water (Drazin and Castro, 2015). r²SCAN+rVV10's shifts of the outer atoms, against 18 from diffraction on TiO2, Al2O3, MgO and ZnO: 64% off on average (our mark is 40%), and 12 are too large in size; 16 of 18 have the right sign. This missed our marks. A search with twice the effort, from another seed, found a lower form, by over 0.02 J/m², in 0 of 40 bare films that keep their phase. The largest gain was 0.00 J/m², or 0% of their mean surface energy. The records give the forms so found, but a film with no such start may have missed as much."], "members": [{"member": "antipolar orthorhombic (Pbca), (001)", "note": "A film that we count as having left this phase is 0.16 J/m² lower in r²SCAN+rVV10. Any faces with which it leaves its phase are passed over, so its faces needn't be those that it has at other thicknesses. It was cut through a plane of cations, which left at least one face grooved or stepped, with its outer plane only partly filled. Its layers here are equal groups of cations in order of their heights as cut, and one may span two planes.", "r²SCAN+rVV10": 584.4, "r²SCAN": 536.1, "PBEsol": 485.6, "LDA": 521.6, "one-shot HSE06": 504.3}, {"member": "antipolar orthorhombic (Pbca), (010)", "r²SCAN+rVV10": 571.0, "r²SCAN": 529.0, "PBEsol": 489.2, "LDA": 526.7, "one-shot HSE06": 504.6}, {"member": "antipolar orthorhombic (Pbca), (100)", "note": "A film that we count as having left this phase is 0.41 J/m² lower in r²SCAN+rVV10. Any faces with which it leaves its phase are passed over, so its faces needn't be those that it has at other thicknesses. It may be partway to the polar orthorhombic (Pca2₁) phase, whose crystal, turned and evenly strained, fits its middle better than its own does: the atoms are a root-mean-square 0.23 Å off, against 0.27. It lies on another cut of the crystal than the one that breaks the fewest bonds, on which it ended higher or left its phase. Like films may lie on either cut, and a difference between them can be mainly due to that. Though it passes our marks, it may lie between the polar and antipolar phases, so its energy and stress aren't counted as its faces' own.", "r²SCAN+rVV10": 616.0, "r²SCAN": 562.3, "PBEsol": 542.9, "LDA": 604.2, "one-shot HSE06": 539.7, "HSE06": 539.8}, {"member": "monoclinic (P2₁/c), (001)", "r²SCAN+rVV10": 496.4, "r²SCAN": 433.8, "PBEsol": 417.8, "LDA": 484.3, "one-shot HSE06": 398.2, "HSE06": 398.8}, {"member": "monoclinic (P2₁/c), (010)", "r²SCAN+rVV10": 443.4, "r²SCAN": 389.3, "PBEsol": 362.0, "LDA": 414.6, "one-shot HSE06": 354.7, "HSE06": 355.2}, {"member": "monoclinic (P2₁/c), (100)", "r²SCAN+rVV10": 579.6, "r²SCAN": 522.7, "PBEsol": 474.3, "LDA": 520.5, "one-shot HSE06": 485.0, "HSE06": 484.4}, {"member": "non-polar orthorhombic (Pbcn), (100)", "note": "It has left its phase, as it was cut. ZrO2's free Pbcn crystal isn't quite a minimum in r²SCAN+rVV10. ", "r²SCAN+rVV10": 602.3, "r²SCAN": 532.5, "PBEsol": 505.2, "LDA": 586.1, "one-shot HSE06": 507.5, "HSE06": 506.7}, {"member": "polar orthorhombic (Pca2₁), (001)", "note": "It has left its phase, as it was cut.", "r²SCAN+rVV10": 507.8, "r²SCAN": 446.3, "PBEsol": 425.7, "LDA": 487.7, "one-shot HSE06": 409.5, "HSE06": 409.9}, {"member": "polar orthorhombic (Pca2₁), (010)", "note": "A film that we count as having left this phase is 0.42 J/m² lower in r²SCAN+rVV10. Any faces with which it leaves its phase are passed over, so its faces needn't be those that it has at other thicknesses. It lies on another cut of the crystal than the one that breaks the fewest bonds, on which it ended higher or left its phase. Like films may lie on either cut, and a difference between them can be mainly due to that. Though it passes our marks, it may lie between the polar and antipolar phases, so its energy and stress aren't counted as its faces' own.", "r²SCAN+rVV10": 618.6, "r²SCAN": 563.7, "PBEsol": 543.5, "LDA": 605.8, "one-shot HSE06": 539.0, "HSE06": 538.9}, {"member": "polar orthorhombic (Pca2₁), (100)", "r²SCAN+rVV10": 522.4, "r²SCAN": 473.7, "PBEsol": 449.7, "LDA": 495.1, "one-shot HSE06": 441.5, "HSE06": 442.2}, {"member": "tetragonal (P4₂/nmc), (001)", "r²SCAN+rVV10": 514.0, "r²SCAN": 468.4, "PBEsol": 443.9, "LDA": 481.4, "one-shot HSE06": 442.2, "HSE06": 442.2}, {"member": "tetragonal (P4₂/nmc), (110)", "note": "A film that we count as having left this phase is 0.46 J/m² lower in r²SCAN+rVV10. Any faces with which it leaves its phase are passed over, so its faces needn't be those that it has at other thicknesses.", "r²SCAN+rVV10": 627.2, "r²SCAN": 581.1, "PBEsol": 552.1, "LDA": 594.9, "one-shot HSE06": 561.8, "HSE06": 560.3}], "agreement": {"margin": 3.0, "all methods": {"on_each_member's_sign": {"agree": 12, "disagree": 0}, "on_each_pair's_order": {"agree": 55, "disagree": 6, "too_close_to_tell": 5}}, "r²SCAN against r²SCAN+rVV10": {"on_each_member's_sign": {"agree": 12, "disagree": 0}, "on_each_pair's_order": {"agree": 63, "disagree": 2, "too_close_to_tell": 1}, "mean_difference": -53.7, "mean_absolute_difference_as_percent_of_the_mean_size": 9.6, "mean_absolute_difference_in_changes_between_members_as_percent_of_their_mean_size": 13.9}, "PBEsol against r²SCAN+rVV10": {"on_each_member's_sign": {"agree": 12, "disagree": 0}, "on_each_pair's_order": {"agree": 63, "disagree": 2, "too_close_to_tell": 1}, "mean_difference": -82.6, "mean_absolute_difference_as_percent_of_the_mean_size": 14.8, "mean_absolute_difference_in_changes_between_members_as_percent_of_their_mean_size": 18.8}, "LDA against r²SCAN+rVV10": {"on_each_member's_sign": {"agree": 12, "disagree": 0}, "on_each_pair's_order": {"agree": 58, "disagree": 5, "too_close_to_tell": 3}, "mean_difference": -30.0, "mean_absolute_difference_as_percent_of_the_mean_size": 5.4, "mean_absolute_difference_in_changes_between_members_as_percent_of_their_mean_size": 29.3}, "one-shot HSE06 against r²SCAN+rVV10": {"on_each_member's_sign": {"agree": 12, "disagree": 0}, "on_each_pair's_order": {"agree": 61, "disagree": 1, "too_close_to_tell": 4}, "mean_difference": -82.9, "mean_absolute_difference_as_percent_of_the_mean_size": 14.9, "mean_absolute_difference_in_changes_between_members_as_percent_of_their_mean_size": 20.6}, "HSE06 against r²SCAN+rVV10": {"on_each_member's_sign": {"agree": 10, "disagree": 0}, "on_each_pair's_order": {"agree": 43, "disagree": 0, "too_close_to_tell": 2}, "mean_difference": -84.9, "mean_absolute_difference_as_percent_of_the_mean_size": 15.4, "mean_absolute_difference_in_changes_between_members_as_percent_of_their_mean_size": 18.1}}}, {"quantity": "the film's gap, in eV", "methods_and_checks": ["Single points, in VASP unless another code is named, on r²SCAN+rVV10 structures that the learned potential PET-MAD searched, at 0 K with static nuclei. One-shot HSE06 is HSE06's energy and levels on r²SCAN+rVV10's orbitals, without self-consistency. The crystals' ionisation energies in HSE06, one-shot or self-consistent, against 9 from photoemission on oxides and GaN: 7% off on average (our mark is 10%), and 3 are too large in size; the changes between them are 71% off (mark 50%), and 24 of 27 go the right way. This missed our marks. A search with twice the effort, from another seed, found a lower form, by over 0.02 J/m², in 0 of 40 bare films that keep their phase. The largest gain was 0.00 J/m², or 0% of their mean surface energy. The records give the forms so found, but a film with no such start may have missed as much. One-shot gaps are wider than self-consistent ones by 10% in TiO2, 32% in CeO2, and within 5% of them in our other compounds that had both."], "members": [{"member": "antipolar orthorhombic (Pbca), (001)", "note": "A film that we count as having left this phase is 0.16 J/m² lower in r²SCAN+rVV10. Any faces with which it leaves its phase are passed over, so its faces needn't be those that it has at other thicknesses. It was cut through a plane of cations, which left at least one face grooved or stepped, with its outer plane only partly filled. Its layers here are equal groups of cations in order of their heights as cut, and one may span two planes.", "r²SCAN+rVV10": 3.8, "one-shot HSE06": 4.98}, {"member": "antipolar orthorhombic (Pbca), (010)", "r²SCAN+rVV10": 3.82, "one-shot HSE06": 5.01}, {"member": "antipolar orthorhombic (Pbca), (100)", "note": "A film that we count as having left this phase is 0.41 J/m² lower in r²SCAN+rVV10. Any faces with which it leaves its phase are passed over, so its faces needn't be those that it has at other thicknesses. It may be partway to the polar orthorhombic (Pca2₁) phase, whose crystal, turned and evenly strained, fits its middle better than its own does: the atoms are a root-mean-square 0.23 Å off, against 0.27. It lies on another cut of the crystal than the one that breaks the fewest bonds, on which it ended higher or left its phase. Like films may lie on either cut, and a difference between them can be mainly due to that. Though it passes our marks, it may lie between the polar and antipolar phases, so its energy and stress aren't counted as its faces' own.", "r²SCAN+rVV10": 3.9, "one-shot HSE06": 5.11, "HSE06": 4.99}, {"member": "monoclinic (P2₁/c), (001)", "r²SCAN+rVV10": 4.02, "one-shot HSE06": 5.22, "HSE06": 5.1}, {"member": "monoclinic (P2₁/c), (010)", "r²SCAN+rVV10": 4.02, "one-shot HSE06": 5.22, "HSE06": 5.14}, {"member": "monoclinic (P2₁/c), (100)", "r²SCAN+rVV10": 4.09, "one-shot HSE06": 5.26, "HSE06": 5.15}, {"member": "non-polar orthorhombic (Pbcn), (100)", "note": "It has left its phase, as it was cut. ZrO2's free Pbcn crystal isn't quite a minimum in r²SCAN+rVV10. ", "r²SCAN+rVV10": 3.96, "one-shot HSE06": 5.1, "HSE06": 5.0}, {"member": "polar orthorhombic (Pca2₁), (001)", "note": "It has left its phase, as it was cut.", "r²SCAN+rVV10": 4.06, "one-shot HSE06": 5.25, "HSE06": 5.14}, {"member": "polar orthorhombic (Pca2₁), (010)", "note": "A film that we count as having left this phase is 0.42 J/m² lower in r²SCAN+rVV10. Any faces with which it leaves its phase are passed over, so its faces needn't be those that it has at other thicknesses. It lies on another cut of the crystal than the one that breaks the fewest bonds, on which it ended higher or left its phase. Like films may lie on either cut, and a difference between them can be mainly due to that. Though it passes our marks, it may lie between the polar and antipolar phases, so its energy and stress aren't counted as its faces' own.", "r²SCAN+rVV10": 3.86, "one-shot HSE06": 5.07, "HSE06": 4.96}, {"member": "polar orthorhombic (Pca2₁), (100)", "r²SCAN+rVV10": 4.13, "one-shot HSE06": 5.34, "HSE06": 5.23}, {"member": "tetragonal (P4₂/nmc), (001)", "r²SCAN+rVV10": 4.07, "one-shot HSE06": 5.29, "HSE06": 5.18}, {"member": "tetragonal (P4₂/nmc), (110)", "note": "A film that we count as having left this phase is 0.46 J/m² lower in r²SCAN+rVV10. Any faces with which it leaves its phase are passed over, so its faces needn't be those that it has at other thicknesses.", "r²SCAN+rVV10": 3.78, "one-shot HSE06": 5.0, "HSE06": 4.88}], "agreement": {"margin": 0.05, "all methods": {"on_each_member's_sign": {"agree": 12, "disagree": 0}, "on_each_pair's_order": {"agree": 47, "disagree": 0, "too_close_to_tell": 19}}, "one-shot HSE06 against r²SCAN+rVV10": {"on_each_member's_sign": {"agree": 12, "disagree": 0}, "on_each_pair's_order": {"agree": 47, "disagree": 0, "too_close_to_tell": 19}, "mean_difference": 1.2, "mean_absolute_difference_as_percent_of_the_mean_size": 30.2, "mean_absolute_difference_in_changes_between_members_as_percent_of_their_mean_size": 17.7}, "HSE06 against r²SCAN+rVV10": {"on_each_member's_sign": {"agree": 10, "disagree": 0}, "on_each_pair's_order": {"agree": 30, "disagree": 0, "too_close_to_tell": 15}, "mean_difference": 1.09, "mean_absolute_difference_as_percent_of_the_mean_size": 27.3, "mean_absolute_difference_in_changes_between_members_as_percent_of_their_mean_size": 21.0}}}, {"quantity": "the crystal's ionisation energy through the film's faces, as their mean, in eV", "methods_and_checks": ["Single points, in VASP unless another code is named, on r²SCAN+rVV10 structures that the learned potential PET-MAD searched, at 0 K with static nuclei. One-shot HSE06 is HSE06's energy and levels on r²SCAN+rVV10's orbitals, without self-consistency. The crystals' ionisation energies in HSE06, one-shot or self-consistent, against 9 from photoemission on oxides and GaN: 7% off on average (our mark is 10%), and 3 are too large in size; the changes between them are 71% off (mark 50%), and 24 of 27 go the right way. This missed our marks. A search with twice the effort, from another seed, found a lower form, by over 0.02 J/m², in 0 of 40 bare films that keep their phase. The largest gain was 0.00 J/m², or 0% of their mean surface energy. The records give the forms so found, but a film with no such start may have missed as much. One-shot gaps are wider than self-consistent ones by 10% in TiO2, 32% in CeO2, and within 5% of them in our other compounds that had both."], "members": [{"member": "antipolar orthorhombic (Pbca), (001)", "note": "A film that we count as having left this phase is 0.16 J/m² lower in r²SCAN+rVV10. Any faces with which it leaves its phase are passed over, so its faces needn't be those that it has at other thicknesses. It was cut through a plane of cations, which left at least one face grooved or stepped, with its outer plane only partly filled. Its layers here are equal groups of cations in order of their heights as cut, and one may span two planes.", "r²SCAN+rVV10": 7.57, "one-shot HSE06": 8.34}, {"member": "antipolar orthorhombic (Pbca), (010)", "r²SCAN+rVV10": 8.23, "one-shot HSE06": 8.99}, {"member": "antipolar orthorhombic (Pbca), (100)", "note": "A film that we count as having left this phase is 0.41 J/m² lower in r²SCAN+rVV10. Any faces with which it leaves its phase are passed over, so its faces needn't be those that it has at other thicknesses. It may be partway to the polar orthorhombic (Pca2₁) phase, whose crystal, turned and evenly strained, fits its middle better than its own does: the atoms are a root-mean-square 0.23 Å off, against 0.27. It lies on another cut of the crystal than the one that breaks the fewest bonds, on which it ended higher or left its phase. Like films may lie on either cut, and a difference between them can be mainly due to that. Though it passes our marks, it may lie between the polar and antipolar phases, so its energy and stress aren't counted as its faces' own."}, {"member": "monoclinic (P2₁/c), (001)", "r²SCAN+rVV10": 7.77, "one-shot HSE06": 8.51, "HSE06": 8.49}, {"member": "monoclinic (P2₁/c), (010)", "r²SCAN+rVV10": 8.25, "one-shot HSE06": 8.99, "HSE06": 9.01}, {"member": "monoclinic (P2₁/c), (100)", "r²SCAN+rVV10": 7.72, "one-shot HSE06": 8.46, "HSE06": 8.47}, {"member": "non-polar orthorhombic (Pbcn), (100)", "note": "It has left its phase, as it was cut. ZrO2's free Pbcn crystal isn't quite a minimum in r²SCAN+rVV10. "}, {"member": "polar orthorhombic (Pca2₁), (001)", "note": "It has left its phase, as it was cut."}, {"member": "polar orthorhombic (Pca2₁), (010)", "note": "A film that we count as having left this phase is 0.42 J/m² lower in r²SCAN+rVV10. Any faces with which it leaves its phase are passed over, so its faces needn't be those that it has at other thicknesses. It lies on another cut of the crystal than the one that breaks the fewest bonds, on which it ended higher or left its phase. Like films may lie on either cut, and a difference between them can be mainly due to that. Though it passes our marks, it may lie between the polar and antipolar phases, so its energy and stress aren't counted as its faces' own."}, {"member": "polar orthorhombic (Pca2₁), (100)", "r²SCAN+rVV10": 7.89, "one-shot HSE06": 8.64, "HSE06": 8.65}, {"member": "tetragonal (P4₂/nmc), (001)", "r²SCAN+rVV10": 8.15, "one-shot HSE06": 8.86, "HSE06": 8.88}, {"member": "tetragonal (P4₂/nmc), (110)", "note": "A film that we count as having left this phase is 0.46 J/m² lower in r²SCAN+rVV10. Any faces with which it leaves its phase are passed over, so its faces needn't be those that it has at other thicknesses.", "r²SCAN+rVV10": 8.18, "one-shot HSE06": 8.92, "HSE06": 8.96}], "agreement": {"margin": 0.05, "all methods": {"on_each_member's_sign": {"agree": 8, "disagree": 0}, "on_each_pair's_order": {"agree": 23, "disagree": 0, "too_close_to_tell": 5}}, "one-shot HSE06 against r²SCAN+rVV10": {"on_each_member's_sign": {"agree": 8, "disagree": 0}, "on_each_pair's_order": {"agree": 24, "disagree": 0, "too_close_to_tell": 4}, "mean_difference": 0.744, "mean_absolute_difference_as_percent_of_the_mean_size": 9.3, "mean_absolute_difference_in_changes_between_members_as_percent_of_their_mean_size": 6.3}, "HSE06 against r²SCAN+rVV10": {"on_each_member's_sign": {"agree": 6, "disagree": 0}, "on_each_pair's_order": {"agree": 12, "disagree": 0, "too_close_to_tell": 3}, "mean_difference": 0.75, "mean_absolute_difference_as_percent_of_the_mean_size": 9.4, "mean_absolute_difference_in_changes_between_members_as_percent_of_their_mean_size": 9.7}}}, {"quantity": "the mean surface stress, in N/m", "methods_and_checks": ["Single points, in VASP unless another code is named, on r²SCAN+rVV10 structures that the learned potential PET-MAD searched, at 0 K with static nuclei. One-shot HSE06 is HSE06's energy and levels on r²SCAN+rVV10's orbitals, without self-consistency. It hasn't been checked against measurements. A search with twice the effort, from another seed, found a lower form, by over 0.02 J/m², in 0 of 40 bare films that keep their phase. The largest gain was 0.00 J/m², or 0% of their mean surface energy. The records give the forms so found, but a film with no such start may have missed as much."], "members": [{"member": "antipolar orthorhombic (Pbca), (001)", "note": "A film that we count as having left this phase is 0.16 J/m² lower in r²SCAN+rVV10. Any faces with which it leaves its phase are passed over, so its faces needn't be those that it has at other thicknesses. It was cut through a plane of cations, which left at least one face grooved or stepped, with its outer plane only partly filled. Its layers here are equal groups of cations in order of their heights as cut, and one may span two planes.", "r²SCAN+rVV10": 0.76}, {"member": "antipolar orthorhombic (Pbca), (010)", "r²SCAN+rVV10": 0.4}, {"member": "antipolar orthorhombic (Pbca), (100)", "note": "A film that we count as having left this phase is 0.41 J/m² lower in r²SCAN+rVV10. Any faces with which it leaves its phase are passed over, so its faces needn't be those that it has at other thicknesses. It may be partway to the polar orthorhombic (Pca2₁) phase, whose crystal, turned and evenly strained, fits its middle better than its own does: the atoms are a root-mean-square 0.23 Å off, against 0.27. It lies on another cut of the crystal than the one that breaks the fewest bonds, on which it ended higher or left its phase. Like films may lie on either cut, and a difference between them can be mainly due to that. Though it passes our marks, it may lie between the polar and antipolar phases, so its energy and stress aren't counted as its faces' own."}, {"member": "monoclinic (P2₁/c), (001)", "r²SCAN+rVV10": 4.59}, {"member": "monoclinic (P2₁/c), (010)", "r²SCAN+rVV10": 0.82}, {"member": "monoclinic (P2₁/c), (100)", "r²SCAN+rVV10": 0.2}, {"member": "non-polar orthorhombic (Pbcn), (100)", "note": "It has left its phase, as it was cut. ZrO2's free Pbcn crystal isn't quite a minimum in r²SCAN+rVV10. "}, {"member": "polar orthorhombic (Pca2₁), (001)", "note": "It has left its phase, as it was cut."}, {"member": "polar orthorhombic (Pca2₁), (010)", "note": "A film that we count as having left this phase is 0.42 J/m² lower in r²SCAN+rVV10. Any faces with which it leaves its phase are passed over, so its faces needn't be those that it has at other thicknesses. It lies on another cut of the crystal than the one that breaks the fewest bonds, on which it ended higher or left its phase. Like films may lie on either cut, and a difference between them can be mainly due to that. Though it passes our marks, it may lie between the polar and antipolar phases, so its energy and stress aren't counted as its faces' own."}, {"member": "polar orthorhombic (Pca2₁), (100)", "r²SCAN+rVV10": 0.37}, {"member": "tetragonal (P4₂/nmc), (001)", "r²SCAN+rVV10": 2.79}, {"member": "tetragonal (P4₂/nmc), (110)", "note": "A film that we count as having left this phase is 0.46 J/m² lower in r²SCAN+rVV10. Any faces with which it leaves its phase are passed over, so its faces needn't be those that it has at other thicknesses.", "r²SCAN+rVV10": 5.36}]}]}